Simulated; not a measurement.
{"formula": "NaAgPtBr6", "space_group": "P-31c", "property": "electric field gradients and quadrupole couplings", "method": {"name": "r²SCAN+rVV10", "program": "dft", "known_error": "In our tests on 74 crystals, 83 quadrupole couplings of various elements lay typically 10% from the measured ones, and within 25% four times in five, though small ones can be far off."}, "notes": ["The gradients are for atoms at rest. Vzz is the tensor's principal value of largest size. A coupling is the size of eQVzz/h, for the isotope's tabulated quadrupole moment Q (Stone, IAEA, INDC(NDS)-0833, 2021).", "Spin–orbit coupling is left out, which can move the gradients at and beside Pt. In our tests it moved some heavy elements' by next to nothing, and Bi's in Bi₂Se₃ by over half.", "The remaining notes are on the crystal's structure and ground state.", "r²SCAN+rVV10 puts Cu's and Ag's filled d levels too high, so such a compound's gap is typically 1 to 2 eV too narrow, and can close."], "structure": {"cell": {"a": 6.852, "c": 11.823}, "sites": [["Na", "2c", "1/3", "2/3", 0.25], ["Ag", "2b", 0, 0, 0], ["Pt", "2d", "2/3", "1/3", 0.25], ["Br", "12i", 0.0405, 0.3689, 0.6259]], "relaxed_in": "r²SCAN+rVV10", "starting_structure": "a calculated one from the Alexandria database"}, "values": {"sites": {"Na": {"Vzz_1e21_V_per_m2": 0.31, "asymmetry": 0.0, "isotope": "23Na", "quadrupole_coupling_size_MHz": 0.778, "highest_NQR_line_MHz": 0.389}, "Ag": {"Vzz_1e21_V_per_m2": -1.23, "asymmetry": 0.0}, "Pt": {"Vzz_1e21_V_per_m2": null}, "Br": {"Vzz_1e21_V_per_m2": 57.0, "asymmetry": 0.32, "Vzz_axis": "towards a neighbouring Pt", "isotope": "79Br", "quadrupole_coupling_size_MHz": 425, "highest_NQR_line_MHz": 216}}}, "ground_state": {"method": "r²SCAN+rVV10", "program": "dft", "energy_above_hull_meV_per_atom": 45, "magnetic_order": "none"}, "notes_on_the_results": {"notes": ["In 10²¹ V/m², Vzz comes out as −0.39 (asymmetry 0.00) at Pt. That isn't given as a value, since it's what is left of large parts that cancel, on which our codes have disagreed.", "By Löwdin's projections, Br's p orbital along the axis of Vzz holds 1.48 electrons, and the two across it 1.94 each on average. These counts move charge from anions to cations, so they compare only between sites with like neighbours, and to about 0.03 electron. In our tests such counts followed large changes of a gradient, but not always those of about 10%."]}, "run_times": {"this_property": ["r²SCAN+rVV10 single point with electric field gradients (18 atoms, 96 k-points): 9 s on 16 vCPUs (Intel Xeon).", "r²SCAN+rVV10 single point (18 atoms, 96 k-points): 16 s on 16 vCPUs (Intel Xeon).", "Together these used 6.7 vCPU-minutes."]}}